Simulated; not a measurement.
{"conductor": "Cu (fcc)", "boundary": "Σ9 (221)[1-10] symmetric tilt boundary", "disorientation_deg": 38.9, "guest": "Ag", "series": ["The resistance that guests add to the Σ9 (221)[1-10] symmetric tilt boundary of Cu (fcc)", "The resistance that Ag adds to conductors' grain boundaries"], "method": "Landauer transmission at zero bias between two semi-infinite perfect crystals, from plane-wave PAW DFT in our DFT code, in r²SCAN, PBEsol and LAK (the meta-GGA of Lebeda, Aschebrock and Kümmel), all on one structure. The junction's potential comes from a slab of 80 atoms, with about 15 Å or more of each crystal, k-points that span 38 Å or more, a Gaussian smearing of 0.1 eV and no search for lower electronic states. The program then solved that slab again with Fermi–Dirac occupations at 300 K, on k-points that it chose for an error of 1% in the resistance (608 inequivalent ones in r²SCAN, where the table of runs counts the first run's). Each crystal's potential comes from a bulk run of its own. The plane waves fade out smoothly around 450 eV in r²SCAN, 360 eV in PBEsol and 570 eV in LAK. The conductance per area, G, is averaged over the electrons' energies at 300 K, with the atoms at rest, and is summed over 1,947 inequivalent k-points in r²SCAN, which the program refined. With G₁ and G₂ the perfect crystals' ballistic conductances, the specific resistance is 1/G − (1/G₁ + 1/G₂)/2, a formula that takes the arriving electrons' directions to be randomised. 1 fΩ m² is 10⁻¹⁵ Ω m². Those sizes and methods are of the cell with 5.21 guests per nm². The clean boundary has the same cutoffs, in its own repeat.", "structure_found_by": "The clean boundary is flat, ordered and at 0 K. 1,177 trials on interatomic potentials, ranked by the learned potential PET-MAD, proposed its forms. r²SCAN relaxed the best in a periodic bicrystal, whose boundaries are about 12 Å apart, and this is the lowest that ended soundly, or the simplest that ties with it. It was then set between two perfect crystals at r²SCAN's lattice, which were held at the offset of that bicrystal's grains, and r²SCAN relaxed the 18 Å between them again, in a slab with about 7 Å or more of each. At 1.3 guests per nm², a learned potential proposed the guest's sites, r²SCAN relaxed 6 of them, and the lowest sound one was taken. Each denser cell starts from that site in a smaller repeat, with no new search, so it needn't be the lowest form at its coverage, and whether it would form wasn't calculated. Every cell was relaxed as a bicrystal with guests at one of its two boundaries, whose grains could part and slide, and then between perfect crystals as the clean one was. The guests are an ordered array, and not a random one. The dilute guest had no moment over 0.1 μB, so no cell has spin.", "tests": "On 15 ordered grain boundaries in 11 conductors, 25 Å of each crystal in the slab changed the resistance by at most 0.5%. Relaxing a region about 10 Å thicker around each of those boundaries changed its resistance by at most 2%. As a second code, SIESTA with TBtrans repeated 200 of our smaller ordered boundaries in PBEsol, on the same structures and by the same formula. Of those, 95 had a guest, and 183 were drawn at random. It gave no result on 2 more. Our DFT code's whole resistance differed from SIESTA's by a median 1.3%, and by at most 20%. In seven null tests, in which the guest was the host's own atom in a shaken supercell, the resistance came within 1.5% of the clean boundary's, and our margin for a real change is twice that. Without the refined run, what the guests add in the main method moved by a median 0.2% of the clean boundary's resistance, and by at most 3%, in 51 cells of 19 cases. A null test at copper's coherent twin was then 3.6% off, so without that run the margin is 7% at a boundary that reflects under a tenth.", "lab_check": "We found no usable measurement of what a known amount of an impurity adds to a boundary's resistance. On elemental metals' clean boundaries this method missed its lab check, as in earlier studies, since real polycrystals resisted up to several times as much.", "the_dilute_site": {"about": "In r²SCAN, PBEsol and RPBE, on r²SCAN's structures, scaled to each method's lattice, at a fixed length and at 0 K. A negative energy favours the boundary over the guest's lowest site in the bulk. In 20 tests, twice the area moved such an energy by about 0.04 eV on average (3 to 6% of the mean size), and by 0.2 eV at most. The lab check above isn't of these energies.", "sort": "in place of Cu", "distance_from_the_boundary's_plane_A": 0.8, "segregation_energy_eV": {"r²SCAN": -0.24, "PBEsol": -0.22, "RPBE": -0.19}}, "by_coverage": [{"guests_per_nm2": 1.3, "guests'_spacing_along_their_rows_and_between_those_A": [9.1, 8.4], "doubts": ["Some of these results are doubtful; see the notes after them."], "results": {"r²SCAN": {"specific_resistance_fOhm_m2": 0.255, "conductance_per_fOhm_m2": 0.8828, "perfect_crystal's_ballistic_conductance_per_fOhm_m2": 1.14, "percent_of_channels_reflected": 22.5, "program's_estimate_of_the_k_sum's_error_in_the_conductance_percent": 0.6}, "PBEsol": {"specific_resistance_fOhm_m2": 0.251, "conductance_per_fOhm_m2": 0.8858, "perfect_crystal's_ballistic_conductance_per_fOhm_m2": 1.14, "percent_of_channels_reflected": 22.3, "program's_estimate_of_the_k_sum's_error_in_the_conductance_percent": 0.6}, "LAK": {"specific_resistance_fOhm_m2": 0.261, "conductance_per_fOhm_m2": 0.8772, "perfect_crystal's_ballistic_conductance_per_fOhm_m2": 1.14, "percent_of_channels_reflected": 22.9, "program's_estimate_of_the_k_sum's_error_in_the_conductance_percent": 0.7}}, "clean_boundary's_specific_resistance_fOhm_m2": {"r²SCAN": 0.248, "PBEsol": 0.245, "LAK": 0.253}, "added_resistance_fOhm_m2": {"r²SCAN": 0.006, "PBEsol": 0.006, "LAK": 0.007}, "added_as_percent_of_the_clean": {"r²SCAN": 3, "PBEsol": 2, "LAK": 3}, "agreement": "The change is within our margin of 3% in every method.", "in_r²SCAN": {"guest's_neighbours_within_1.25_times_its_shortest_bonds_A": {"Cu": [2.45, 2.55, 2.55, 2.6, 2.6, 2.68, 2.68, 2.72, 2.72, 2.74, 2.82]}, "widening_over_the_clean_boundary_A": 0.04, "grains'_slide_from_the_start_A": 0.06, "largest_change_in_a_distance_under_3.5_A_from_the_start_A": 0.04, "guest's_Bader_charge_e": -0.09}, "notes_on_the_results": {"doubts": ["In LAK this cell or the clean one lacks the second, refined self-consistent run, so their difference is less sure."]}}, {"guests_per_nm2": 2.61, "guests'_spacing_along_their_rows_and_between_those_A": [5.1, 7.6], "results": {"r²SCAN": {"specific_resistance_fOhm_m2": 0.26, "conductance_per_fOhm_m2": 0.8796, "perfect_crystal's_ballistic_conductance_per_fOhm_m2": 1.14, "percent_of_channels_reflected": 22.9, "program's_estimate_of_the_k_sum's_error_in_the_conductance_percent": 0.4}, "PBEsol": {"specific_resistance_fOhm_m2": 0.256, "conductance_per_fOhm_m2": 0.8826, "perfect_crystal's_ballistic_conductance_per_fOhm_m2": 1.14, "percent_of_channels_reflected": 22.6, "program's_estimate_of_the_k_sum's_error_in_the_conductance_percent": 0.4}, "LAK": {"specific_resistance_fOhm_m2": 0.267, "conductance_per_fOhm_m2": 0.8731, "perfect_crystal's_ballistic_conductance_per_fOhm_m2": 1.14, "percent_of_channels_reflected": 23.3, "program's_estimate_of_the_k_sum's_error_in_the_conductance_percent": 0.5}}, "clean_boundary's_specific_resistance_fOhm_m2": {"r²SCAN": 0.248, "PBEsol": 0.245, "LAK": 0.253}, "added_resistance_fOhm_m2": {"r²SCAN": 0.012, "PBEsol": 0.011, "LAK": 0.013}, "added_as_percent_of_the_clean": {"r²SCAN": 5, "PBEsol": 5, "LAK": 5}, "agreement": "All 3 methods with a value have it raise the resistance, by 5%.", "in_r²SCAN": {"guest's_neighbours_within_1.25_times_its_shortest_bonds_A": {"Cu": [2.46, 2.54, 2.54, 2.56, 2.56, 2.67, 2.68, 2.74, 2.74, 2.75, 2.79]}, "widening_over_the_clean_boundary_A": 0.09, "grains'_slide_from_the_start_A": 0.15, "largest_change_in_a_distance_under_3.5_A_from_the_start_A": 0.26, "guest's_Bader_charge_e": -0.09}}, {"guests_per_nm2": 5.21, "guests'_spacing_along_their_rows_and_between_those_A": [2.5, 7.6], "doubts": ["Some of these results are doubtful; see the notes after them."], "results": {"r²SCAN": {"specific_resistance_fOhm_m2": 0.222, "conductance_per_fOhm_m2": 0.9093, "perfect_crystal's_ballistic_conductance_per_fOhm_m2": 1.14, "percent_of_channels_reflected": 20.2, "program's_estimate_of_the_k_sum's_error_in_the_conductance_percent": 0.3}, "PBEsol": {"specific_resistance_fOhm_m2": 0.217, "conductance_per_fOhm_m2": 0.913, "perfect_crystal's_ballistic_conductance_per_fOhm_m2": 1.14, "percent_of_channels_reflected": 19.9, "program's_estimate_of_the_k_sum's_error_in_the_conductance_percent": 0.3}, "LAK": {"specific_resistance_fOhm_m2": 0.227, "conductance_per_fOhm_m2": 0.9038, "perfect_crystal's_ballistic_conductance_per_fOhm_m2": 1.14, "percent_of_channels_reflected": 20.5, "program's_estimate_of_the_k_sum's_error_in_the_conductance_percent": 0.3}}, "clean_boundary's_specific_resistance_fOhm_m2": {"r²SCAN": 0.248, "PBEsol": 0.245, "LAK": 0.253}, "added_resistance_fOhm_m2": {"r²SCAN": -0.026, "PBEsol": -0.028, "LAK": -0.026}, "added_as_percent_of_the_clean": {"r²SCAN": -11, "PBEsol": -11, "LAK": -10}, "agreement": "All 3 methods with a value have it lower the resistance, by 10% to 11%.", "in_r²SCAN": {"guest's_neighbours_within_1.25_times_its_shortest_bonds_A": {"Ag": [2.53, 2.53], "Cu": [2.72, 2.72, 2.74, 2.74, 2.74, 2.74, 2.88, 2.88, 2.88, 2.88, 2.97, 2.98]}, "widening_over_the_clean_boundary_A": 0.18, "grains'_slide_from_the_start_A": 1.32, "largest_change_in_a_distance_under_3.5_A_from_the_start_A": 0.97, "guest's_Bader_charge_e": -0.05}, "notes_on_the_results": {"doubts": ["From its start at the searched site the grains slid by 1.3 Å, and neighbours' distances changed by up to 1.0 Å. So the boundary has changed its form, and the added resistance includes that."]}}], "the_boundary": {"about": "In r²SCAN, for the clean boundary in the periodic bicrystal. A bond joins atoms within 3.05 Å. An atom is disturbed if its neighbours lie, as a root mean square, over a tenth of the shortest bond from their places in either grain.", "lattice_constants_A": [3.576, 3.576, 3.576], "energy_J_m2": 0.876, "excess_volume_A3_per_A2": 0.25, "repeat's_area_A2": 19.2, "the_boundary's_plane_is": "a glide plane", "disturbed_atoms_per_nm2": 41.7, "net_bonds_missing_per_nm2": 31.3, "shortest_distances_A": {"bicrystal": {"Cu–Cu": 2.36}, "bulk": {"Cu–Cu": 2.53}}}, "structure_at_5.21_guests_per_nm2": {"guest's_place_among_the_atoms_between_counted_from_0": 13, "repeat_in_the_plane_A": [[2.5284, 0.0, 0.0], [0.0, 7.5851, 0.0]], "lower_crystal": {"fills_the_heights_below_A": 3.096, "vectors_A": [[-2.5284, 0.0, 0.0], [0.0, -7.5851, 0.0], [1.2642, 2.107, 0.5959]], "atoms_A": [["Cu", 0.015, 6.743, 6.374]]}, "atoms_between_A": [["Cu", 1.28, 3.791, 3.396], ["Cu", 0.016, 5.902, 3.986], ["Cu", 1.28, 0.428, 4.583], ["Cu", 0.016, 2.521, 5.187], ["Cu", 1.28, 4.635, 5.769], ["Cu", 0.016, 6.761, 6.358], ["Cu", 1.281, 1.26, 6.998], ["Cu", 0.017, 3.355, 7.554], ["Cu", 1.281, 5.508, 8.106], ["Cu", 0.017, 0.024, 8.795], ["Cu", 1.282, 2.099, 9.42], ["Cu", 0.018, 4.245, 9.848], ["Cu", 1.282, 6.268, 10.479], ["Ag", 0.019, 0.812, 11.662], ["Cu", 1.283, 3.225, 11.664], ["Cu", 1.285, 6.276, 12.855], ["Cu", 0.02, 4.25, 13.478], ["Cu", 1.285, 2.105, 13.908], ["Cu", 0.021, 0.033, 14.536], ["Cu", 1.286, 5.515, 15.223], ["Cu", 0.022, 3.364, 15.771], ["Cu", 1.286, 1.269, 16.33], ["Cu", 0.022, 6.769, 16.972], ["Cu", 1.287, 4.643, 17.56], ["Cu", 0.023, 2.53, 18.139], ["Cu", 1.287, 0.438, 18.744], ["Cu", 0.023, 5.911, 19.342], ["Cu", 1.288, 3.8, 19.933], ["Cu", 0.024, 1.697, 20.531], ["Cu", 1.288, 7.176, 21.125]], "upper_crystal": {"fills_the_heights_above_A": 21.422, "vectors_A": [[2.5284, 0.0, 0.0], [0.0, 7.5851, 0.0], [-1.2642, -2.107, 0.5959]], "atoms_A": [["Cu", 0.025, 2.54, 18.145]]}}, "run_times": ["r²SCAN relaxation between two leads, in our DFT code, 4 runs (54 to 216 atoms): 12 to 25 s each on one H200.", "r²SCAN relaxation of a bicrystal and its third vector, in our DFT code, 4 runs (80 to 160 atoms): 10 to 13 s each on one H200.", "r²SCAN transmission in our DFT code, 4 runs (80 to 320 atoms): 91 to 4,476 s each on one H200.", "PBEsol transmission in our DFT code, 4 runs (80 to 320 atoms): 63 to 4,487 s each on one H200.", "transmission in our DFT code, with no result as it passed its time limit: 7,204 s on one H200.", "LAK transmission in our DFT code, in which at least one calculation stopped for want of memory: 233 s on 32 vCPUs (AMD EPYC).", "LAK transmission in our DFT code, 4 runs (80 to 320 atoms): 90 to 2,039 s each on one H200.", "r²SCAN relaxation of a bicrystal and its third vector, in our DFT code, 2 runs (40 atoms): 14 to 78 s each on 16 vCPUs (AMD EPYC)."]}